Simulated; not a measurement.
{"formula": "Ga3AlAs4", "space_group": "P-43m", "property": "large polarons", "method": {"name": "r²SCAN, by Fröhlich's model and Feynman's solution of it, from the band masses, the Born charges and the vibrations at Γ", "program": "dft", "known_error": "In our tests on six simple semiconductors and halides, the electrons' coupling lay within 20% of the value that follows from measurements in five (listed by Devreese, arXiv:cond-mat/0004497) and was half of it in CuCl (whose measured phonon we took from memory), and holes, edges of d or f bands and compounds of Pb, Bi or Po weren't tested."}, "notes": ["Spin–orbit coupling is left out. Where the edge is made of the p, d or f levels of As, it can change a mass severalfold, and the other values change with the mass.", "Masses are in electron masses, at the polar phonons' energy from each band edge, and α is the Fröhlich coupling. The model leaves out short-range forces, which can trap a carrier whatever its α.", "The remaining notes are on the crystal's structure and ground state.", "The gap in r²SCAN is typically 20 to 30% too narrow, by our tests."], "caution": "Some of these results are doubtful; see the notes after them.", "structure": {"cell": {"a": 5.671}, "sites": [["Ga", "3c", 0, 0.5, 0.5], ["Al", "1a", 0, 0, 0], ["As", "4e", 0.2498, 0.2498, 0.2498]], "relaxed_in": "r²SCAN", "starting_structure": "an ordered model of a disordered alloy, made by putting other elements into a structure from the Materials Project or the Crystallography Open Database and relaxing it with the learned potential PET-OMat"}, "values": {"electron_frohlich_coupling": 0.081, "electron_polaron_binding_meV": 3.0, "electron_polaron_mass_m_e": 0.081, "hole_frohlich_coupling": 0.188, "hole_polaron_binding_meV": 7.0, "hole_polaron_mass_m_e": 0.45, "mean_longitudinal_polar_phonon_meV": 37}, "ground_state": {"method": "r²SCAN", "program": "dft", "energy_above_hull_meV_per_atom": 3, "magnetic_order": "none"}, "notes_on_the_results": {"notes": ["ε∞ is 10.61 and ε₀ is 12.6, and 1/ε∞ − 1/ε₀, as a mean over directions, is 0.0149. The longitudinal polar modes that screen most lie between 34 and 46 meV.", "Electrons, at Γ: the conductivity mass is 0.080, and α uses ⟨√m⟩² = 0.080. Summed over the polar modes, α is 0.08, and with a mean phonon of 37 meV the length √(ħ/2mω) is 35.7 Å. The polaron is bound by 3.0 meV, and its mass is 0.081. Another valley at R, 0.12 eV further from the gap, is left out.", "Holes, at Γ: the conductivity mass is 0.43, and α uses ⟨√m⟩² = 0.43, over 3 bands. Summed over the polar modes, α is 0.19, and with a mean phonon of 37 meV the length √(ħ/2mω) is 15.4 Å. The polaron is bound by 7.0 meV, and its mass is 0.45. With the band's anisotropy, the coupling is taken to add to the polaron's mass as α = 0.21 would in a round band. By direction and band, the masses run from about 0.061 to 2.2 or more, so one mass stands for them only roughly.", "With so narrow a calculated gap, ε∞ and a light band's mass can be far off, and the polarons' values with them."]}, "run_times": {"this_property": ["r²SCAN DFPT Γ-point phonons, permittivity and Born charges with their ground state (8 atoms, 128 k-points, 432-point k-mesh for the density and further k-points of its own for the field's response): 35 s on 16 vCPUs (AMD EPYC).", "r²SCAN single point with band energies, 3 runs (8 atoms, 54 k-points): from 6 s (bands at 2 k-points) to 11 s (bands at 49 k-points) on 4 vCPUs, summing to 26 s.", "Together these used 11 vCPU-minutes."]}}